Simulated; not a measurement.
{"formula": "CeHf3O8", "space_group": "P1", "property": "refractive index and optical absorption", "method": {"name": "r²SCAN by independent particles, moved to HSE06's gap, without excitons, local fields, phonons or spin–orbit coupling", "program": "dft", "known_error": "In our tests on 54 crystals with direct gaps over 1.2 eV, it missed the refractive index measured below the gap by 3% on average, while Abbe numbers were about a quarter too high, and absorption near the edge was often only half the measured."}, "notes": ["r²SCAN misplaces the f levels of Ce, so the transitions from or to them are unreliable.", "The onsets share the error of HSE06's gap. In our three tests on gaps that end in an empty f level, HSE06 without spin–orbit coupling lay 0 to 1.1 eV above the measured optical gap.", "The remaining notes are on the crystal's structure and ground state.", "The gap in r²SCAN is typically 20 to 30% too narrow, by our tests.", "With spin–orbit coupling a gap in r²SCAN is usually too narrow, so it needn't be nearer the real one than the gap without."], "caution": "Some of these results are doubtful; see the notes after them.", "structure": {"cell": {"a": 5.154, "b": 5.175, "c": 5.311, "alpha": 91.42, "beta": 90.39, "gamma": 91.58}, "sites": [["Ce", "1a", 0, 0, 0], ["Hf", "1a", 0.0246, 0.5139, 0.4563], ["Hf", "1a", 0.4815, 0.5132, 0.9538], ["Hf", "1a", 0.4838, 0.0194, 0.513], ["O", "1a", 0.2192, 0.2694, 0.705], ["O", "1a", 0.244, 0.7559, 0.74], ["O", "1a", 0.2951, 0.7592, 0.2535], ["O", "1a", 0.2996, 0.2706, 0.2233], ["O", "1a", 0.6626, 0.1782, 0.8456], ["O", "1a", 0.7218, 0.6904, 0.6495], ["O", "1a", 0.8116, 0.6293, 0.1434], ["O", "1a", 0.8166, 0.1615, 0.365]], "relaxed_in": "r²SCAN", "starting_structure": "an ordered model of a disordered alloy, made by putting other elements into a structure from the Materials Project or the Crystallography Open Database and relaxing it with the learned potential PET-OMat"}, "values": {"refractive_index_at_long_wavelengths": 2.17, "electronic_permittivity": 4.72, "refractive_index_at_589_nm": 2.23, "refractive_index_at_589_nm_by_polarisation": {"at 36° from b": 2.21, "at 27° from c": 2.23, "at 24° from a": 2.26}, "birefringence_at_long_wavelengths": 0.046, "birefringence_at_589_nm": 0.051, "abbe_number": 24, "onset_of_direct_absorption_at_1_per_μm_eV": 3.73, "onset_above_band_gap_eV": 0.06, "onset_of_direct_absorption_at_10_per_μm_eV": 3.98, "direct_absorption_at_589_nm_per_μm": 0, "efficiency_of_an_ideal_solar_cell_0.5_μm_thick_by_direct_absorption_percent": 0.4}, "ground_state": {"method": "r²SCAN", "program": "dft", "energy_above_hull_meV_per_atom": 56, "magnetic_order": "none"}, "notes_on_the_results": {"notes": ["Every transition is moved up by 1.47 eV, which makes the least direct gap 3.73 eV, as in HSE06. The band gap in HSE06 is 3.67 eV, and without phonons nothing is absorbed between the two.", "The transition across r²SCAN's least direct gap, at Γ, is weak: its Kane energy 2|p|²/m is 0.07 eV, as a mean over polarisations. No transition at that point up to 3.0 eV higher has a mean Kane energy of 1 eV.", "Some polarisation reaches 1 per μm at 3.73 eV, and at 3.87 eV all of them do, a spread of 0.14 eV. The first polarisation lies at 49° from b and the last at 37° from a, 87° apart.", "Up to 11 eV, the mean ε₂, smoothed, has a peak of 3.0 at 4.5 eV.", "Spin–orbit coupling, which is left out, narrows the least direct gap by 0.14 eV, and may move the onsets by as much."]}, "run_times": {"this_property": ["HSE06 single point with band energies (12 atoms, 72 k-points, bands at 6 k-points): 2.4 min on 16 vCPUs (AMD EPYC).", "r²SCAN single point with independent-particle optics, 2 runs (12 atoms, 126 k-points): 42 s (1 k-point for the optics, 44 empty bands) and 7.2 min (60 empty bands) on 4 vCPUs (AMD EPYC).", "Together these used 70 vCPU-minutes."]}}